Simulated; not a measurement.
{"formula": "BaTiO3", "space_group": "P4mm", "property": "point defect", "of": {"defect": "Mo on Ti's site"}, "method": {"name": "r²SCAN supercell at one k-point, searched from several starting structures in PBEsol, corrected for its size, and set against HSE06's band edges, with the energies of the states that are stable or nearly so from a larger supercell of 130 atoms", "program": "VASP 6.6.1, with our DFT code for the band edges and the permittivity, and pydefect 0.10.1 for the correction", "known_error": "Twenty-nine levels of Ti to Cu, nearly all in tetrahedral semiconductors, were 0.2 eV from measured ones on average, but both in gaps of over 3.5 eV were 0.8 too high; formation energies were 0.5 eV off for Schottky and Frenkel pairs, nearly all in halides, and a like calculation of neutral oxygen vacancies was 0.8 eV off; those tests had no larger supercell and no 4d or 5d guest."}, "notes": ["Charges from +2 to −4 were calculated, in a supercell of 60 atoms whose images lie 9.8 Å apart. There, at one mean-value k-point, away from Γ, VASP relaxed 30 defect structures with PBEsol, and then, with r²SCAN, the best at each charge that the defect held. A relaxation stops, often at its first step in the second functional, once it is predicted to gain under 4 meV more in the first or 8 meV in the second, and that gain is counted. One that runs out of steps may have up to 50 meV left. The size correction (after Kumagai and Oba) uses a static permittivity taken as 21 to over 200 by axis. In our DFT code's perturbation theory with r²SCAN a polar vibration is imaginary, at 129i cm⁻¹, so the crystal has no static permittivity of its own, and that vibration is taken as real and very soft.", "Each charge's spin was chosen at a k-point that splits degenerate levels, and in PBEsol unless another came close there, so a higher one may be the true one. Only the nearest neighbours are listed, so longer bonds may be left out. In such a compound of Ti, HSE06's gap may be too wide as well as too narrow, and the levels' depths err with it. The edges' error also passes into the formation energies of charged states, and of those with a shallow or localised carrier.", "The remaining notes are on the crystal's structure and ground state.", "The gap in r²SCAN is typically 20 to 30% too narrow, by our tests."], "caution": "Some of these results are doubtful; see the notes after them.", "structure": {"cell": {"a": 3.972, "c": 4.113}, "sites": [["Ba", "1a", 0, 0, 0], ["Ti", "1b", 0.5, 0.5, 0.4819], ["O", "1b", 0.5, 0.5, 0.0391], ["O", "2c", 0.5, 0, 0.5222]], "relaxed_in": "r²SCAN", "starting_structure": "a measured one from the Crystallography Open Database"}, "values": {"host_band_gap_eV": 3.31, "stable_charges": [2, 1, -1], "further_charges_may_be_stable": true, "transition_levels": [{"charges": "+2/+1", "above_valence_band_eV": 2.46, "below_conduction_band_eV": 0.85, "kind": "electron localised at the defect"}, {"charges": "+1/-1", "above_valence_band_eV": 2.73, "below_conduction_band_eV": 0.58}], "formation_energy_with_fermi_level_at_valence_band_top_eV": {"+2": -5.09, "+1": -2.62, "0": 0.15, "-1": 2.84}, "formation_energy_with_fermi_level_in_mid_gap_eV": -1.77, "growth_for_these_energies": {"favours_the_defect": "most", "chemical_potentials_from_elements_at_0_K_eV": {"Mo": 0.0, "Ti": -3.82}, "in_equilibrium_with": ["solid BaMoO₃ from the Materials Project"]}, "unpaired_electrons": {"+2": 0, "+1": 1, "-1": 3}, "capture_of_a_carrier": {"charge_before": 1, "captures": "hole", "zero_phonon_line_eV": 2.47, "relaxation_energy_eV": 0.87, "mean_phonon_energy_meV": 76, "huang_rhys_factor": 11.4, "classical_barrier_to_nonradiative_capture_eV": 0.73, "emission_peak_if_radiative_eV": 1.59, "emission_width_at_300_K_eV": 0.64}}, "ground_state": {"method": "r²SCAN", "program": "our DFT code", "energy_above_hull_meV_per_atom": 0, "magnetic_order": "none"}, "notes_on_the_results": {"notes": ["By its imaginary polar vibration the perfect crystal would distort at 0 K, and these numbers are for the undistorted form.", "Aligned by the mean electrostatic potential, HSE06's valence-band top lies 0.71 eV below r²SCAN's, and its conduction-band bottom 0.42 eV above r²SCAN's, whose gap is 2.18 eV with the supercell's settings. Unless it is said below, a deep level stays put while those edges move, so its depth changes by that edge's shift.", "With r²SCAN, VASP also relaxed the states that are stable or nearly so in a larger supercell, of 130 atoms whose images lie 12.6 Å apart, and corrected them likewise. That changed their energies by +0.09 eV at +2, +0.01 eV at +1, −0.02 eV at +1 with the electron trapped, −0.07 eV at 0 and −0.06 eV at −1. The results include those changes, while the structures, the relaxation that follows a capture and any other state's energy are the first cell's. Counting from the valence-band top, the first cell alone gave (+2/+1) at 2.58 eV; (+1/−1) at 2.75 eV. A still larger cell might move (+2/+1) by up to as much again, either way.", "At the level (+2/+1) the electron is localised on a single Mo (one with 6 O neighbours). Its energy is taken from the orbital that it fills, in the distorted cell with that orbital empty, since r²SCAN would spread it out, and moves with the conduction-band bottom from r²SCAN to HSE06. The level (+1/−1) takes more than one electron at once, but there the charge 0 lies 0.04 eV higher, so near that a negative U isn't shown.", "At a charge of +2, it has 6 O at 1.84 to 2.16 Å, where Ti had 6 O at 1.82 to 2.29 Å. At a charge of −1, with three unpaired electrons and 74% of the atoms' spin on one Mo, it has 6 O at 2.06 to 2.13 Å, where Ti had 6 O at 1.82 to 2.29 Å. At a charge of +1 the defect has the localised electron. 65% of its orbital is on one Mo, with 9% on one O nearby. The Mo's 6 bonds to O, of 1.84 to 2.16 Å, change by between −0.02 and +0.10 Å.", "At a charge of +1 the defect can capture a hole from the valence-band top, which frees 2.47 eV. The atoms then move, by 1.2 amu^½ Å in mass-weighted distance, and give 0.87 eV to phonons, so the emission peaks at 1.59 eV. Of that relaxation, 0.40 eV is the correction for the cell's size, mostly for the ions' polarisation beyond it. The motion and its forces are only those within the cell. By the forces that set off that motion, the phonons' mean energy is 76 meV, and so the Huang–Rhys factor is 11. That makes the band 0.61 eV wide at half its height in the cold, and 0.64 eV at 300 K. The two states' parabolas cross 0.73 eV up, which is the classical barrier to capture without light. Any error in HSE06's gap passes into these energies. Stiff modes rule the phonons' mean energy, so the Huang–Rhys factor is a lower bound. This isn't the light of a transition within Mo's own d or f shells, which wasn't calculated. The hole is taken from its band's edge, though by this method it first traps itself in this crystal, by perhaps 0.20 eV, which would lower the zero-phonon line by as much. In our tests in GaN, this method's emission peaks were 0.15 to 0.9 eV too low.", "Where Mo has a partly filled d or f shell, its levels are less sure, since r²SCAN misplaces such a shell. At a charge of −2 a state with two unpaired electrons lay lowest in PBEsol, but had some of its charge in a band. So the one that was kept, with no unpaired electrons, may be an excited state, and that charge more stable than it seems.", "These numbers aren't settled, and are only for information. With the Fermi level at the valence-band top, the formation energy came out at 7.55 eV at a charge of −2.", "With the Fermi level at the valence-band top, the formation energy is 10.49 eV at a charge of −3 and 14.47 eV at −4. By these runs those charges are never stable, and in a larger cell the defect may not keep them.", "O₂ is taken as no richer than at 1000 K and 1 bar, and all else is at 0 K. With the Fermi level less than 2.62 eV above the valence-band top, or less than 0.47 eV below the conduction-band bottom, its energy is below zero, so it would form until it had pushed the Fermi level back.", "Another form of this crystal is 2 meV per atom lower, so this one may be unstable to a distortion that this supercell can't hold.", "This defect has settled charges or levels only in r²SCAN, so no other functional confirms them."]}, "run_times": {"this_property": ["Our DFT code, r²SCAN single point (5 atoms, 128 k-points): 5 s on 4 vCPUs (AMD EPYC).", "Our DFT code, HSE06 single point (5 atoms, 128 k-points): 11 s on 16 vCPUs (AMD EPYC).", "Our DFT code, r²SCAN single point with band energies (5 atoms, 250 k-points, bands at 4 k-points): 5 s on 4 vCPUs (AMD EPYC).", "Our DFT code, r²SCAN DFPT Γ-point phonons, permittivity and Born charges with their ground state (5 atoms, 250 k-points, further k-points of its own for the field's response): 31 s on 4 vCPUs (Intel Xeon).", "pydefect, finite-size charge corrections, 42 runs: 2 to 6 s each on 4 vCPUs, summing to 2.0 min.", "Its runs, timed or not, include those on the perfect crystal, and any on an element, but not those behind its hull of competing phases."]}}